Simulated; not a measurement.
{"formula": "Cs2KTaTe4", "space_group": "I-42m", "property": "band gap", "method": {"name": "HSE06, without phonons or spin–orbit coupling, but for the values that name the coupling", "program": "dft", "known_error": "In our tests on 150 semiconductors to which it gave 1 to 4 eV, HSE06 missed the measured gap by 0.3 eV on average, and was up to about 1 eV too narrow in ionic ones."}, "notes": ["The change that spin–orbit coupling makes to the gap is from HSE06 made self-consistent with it.", "In our tests on 16 gaps under 4 eV, HSE06 with the coupling was 0.2 eV narrower than measured on average, and it can be 1 eV narrower in an ionic crystal.", "Coordinates of k are in the reciprocal axes of the conventional cell."], "structure": {"cell": {"a": 9.118, "c": 8.398}, "sites": [["Cs", "4c", 0, 0.5, 0], ["K", "2a", 0, 0, 0], ["Ta", "2b", 0, 0, 0.5], ["Te", "8i", 0.1657, 0.1657, 0.3189]], "relaxed_in": "r²SCAN+rVV10", "starting_structure": "a calculated one from the Open Quantum Materials Database"}, "values": {"band_gap_eV": 2.07, "gap_type": "direct", "valence_top_at": "zone-boundary point k = (1, 0, 0)", "conduction_bottom_at": "zone-boundary point k = (1, 0, 0)", "least_direct_gap_eV": 2.07, "band_gap_with_spin_orbit_eV": 1.91, "least_direct_gap_with_spin_orbit_eV": 1.91}, "ground_state": {"method": "r²SCAN+rVV10", "program": "dft", "energy_above_hull_meV_per_atom": 46, "band_gap_eV": 1.63, "band_gap_with_spin_orbit_eV": 1.49, "magnetic_order": "none"}, "run_times": {"this_property": ["HSE06 single point with band energies (8 atoms, 3×3×3 k-mesh, bands at 4 k-points): 19 s on 16 vCPUs (AMD EPYC).", "HSE06 single point (8 atoms, 16 k-points): 10 s on 16 vCPUs (AMD EPYC).", "HSE06+SOC single point (8 atoms, 16 k-points): 88 s on 16 vCPUs (AMD EPYC).", "Together these used 31 vCPU-minutes."]}}